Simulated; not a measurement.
{"formula": "NiPd4Cu5", "space_group": "P4/mmm", "property": "optical response and colour of a metal", "method": {"name": "r²SCAN", "program": "dft", "known_error": "In our tests on 21 metals, its reflectance near 633 nm missed the measured one by 4 percentage points in the median, but by 19 to 28 in copper, TiN and AuAl₂, and in an earlier test by 38 in VN."}, "notes": ["The spectrum is that of independent particles, without local fields or spin–orbit coupling. The free electrons' damping isn't calculated, but taken as 0.1 eV. The transitions between bands are smeared by 0.1 eV, and their lifetimes, which would smooth peaks and dips, are left out.", "A reflectance is a flat surface's at normal incidence, and the colour is that of its mirror reflection in daylight. They and ε are means over polarisations. The film is free-standing and has that mean ε, and the sunlight is AM1.5G. The sphere is far smaller than the wavelength, and a value for a range is a mean over photon energy.", "r²SCAN puts the filled d bands of Cu too high, so any transitions from them begin too low, in a true metal by some tenths of an eV. These are the figures of the magnetic order that is given, and can change much with that order. The plasma energy and colour can be far off if the moments are false.", "The lowest plasmon is taken as the first energy at which ε₁ rises through zero with an ε₂ under 2, or under 5 if that zero is sharp.", "The remaining notes are on the crystal's structure and ground state.", "r²SCAN can give a metal moments that are too large, or that the real one lacks, and can choose the wrong order."], "caution": "The crystal's structure or ground state is in some doubt; see the notes after the results.", "values": {"unscreened_plasma_energy_of_free_electrons_eV": 5.11, "least_unscreened_plasma_energy_over_polarisations_eV": 4.92, "polarisation_of_plasmon_and_onset": "none, as they are those of the mean ε", "lowest_plasmon_eV": null, "interband_onset_eV": null, "reflectance_percent": {"450 nm": 57, "550 nm": 62, "633 nm": 65, "650 nm": 65}, "permittivity_at_633_nm": {"ε1": -9.8, "ε2": 19}, "interband_ε2": {"0.5 eV": 40, "0.75 eV": 34, "1 eV": 35, "1.25 eV": 30, "1.5 eV": 27, "2 eV": 18, "3 eV": 10, "5 eV": 5.7}, "plasmonic_quality_−ε1/ε2_at_633_nm": 0.52, "colour_CIELAB": {"L*": 83, "a*": 1, "b*": 4, "C*": 4}, "sunlight_absorbed_by_an_opaque_piece_percent": 34, "daylight_through_a_10_nm_film_percent": 25, "width_of_hyperbolic_range_eV": 0.0, "absorption_of_a_small_sphere_in_water_um2_per_um3": {"400 to 700 nm": 19, "700 to 1350 nm": 4.6}, "mean_interband_ε2_from_800_to_2500_nm": 33}, "structure": {"cell": {"a": 2.951, "c": 14.696}, "sites": [["Ni", "1a", 0, 0, 0], ["Pd", "2g", 0, 0, 0.1897], ["Pd", "2g", 0, 0, 0.3967], ["Cu", "1d", 0.5, 0.5, 0.5], ["Cu", "2h", 0.5, 0.5, 0.087], ["Cu", "2h", 0.5, 0.5, 0.2938]], "relaxed_in": "r²SCAN", "starting_structure": "a calculated one from the Alexandria database"}, "ground_state": {"method": "r²SCAN", "program": "dft", "energy_above_hull_meV_per_atom": 35, "magnetic_order": "ferromagnetic", "kind_of_order_is_decided_in_this_method": false}, "notes_on_the_results": {"notes": ["The free electrons' plasma energy is 5.11 eV (5.2 across c and 4.9 along c). The mean ε₁ first rises through zero at 7.36 eV, but with an ε₂ of 2.3 that is too damped to count as a plasmon. With such a loss a zero counts only if its width is under a fifth of its energy, and this one's width is 3.01 eV. The mean ε has no plasmon up to 24 eV.", "The mean ε₂ of the transitions between bands is already over 1 at 0.3 eV, the lowest energy that is looked at, so no onset is given.", "At 633 nm, depending on the polarisation, it reflects 64% across c and 66% along c, a contrast of 2 points.", "The absorption of a small sphere of it in water has no strong, clear peak between 0.5 and 5 eV, but rises to 73 μm² per μm³ by 5 eV. The sphere's plasmon needs ε₁ near −3.5 and a small ε₂.", "The remaining notes are on the crystal's structure and ground state.", "The magnetic order is undecided, since the lowest states are too close to rank with confidence."]}, "run_times": {"this_property": ["r²SCAN single point with independent-particle optics (10 atoms, 1,024 k-points, 512-point k-mesh for the optics, 161 bands, k·p interpolation between the k-points, spin-polarised): 3.0 min on 16 vCPUs (AMD EPYC)."]}}